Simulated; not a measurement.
{"molecule": "AlCl2", "what": "The cross section and rate for the ionisation of aluminium dichloride by electrons, with its polarisability, in the gas", "formula": "AlCl2", "about": "Each species is calculated as one molecule in vacuum, in its lowest form found. Molecules are chosen to fill series, and some have never been made.", "series": ["The ions of MCl2, in the gas", "The ions of AlClX, in the gas", "The ions of AlX2, in the gas", "The ions of AlH₂₋ₙClₙ, in the gas", "The ions of AlMe₂₋ₙClₙ, in the gas", "The ions of AlEt₂₋ₙClₙ, in the gas", "The ions of Al(iPr)₂₋ₙClₙ, in the gas", "The ions of Al(iBu)₂₋ₙClₙ, in the gas", "The ions of Al(tBu)₂₋ₙClₙ, in the gas", "The ions of Al(CF3)₂₋ₙClₙ, in the gas", "The ions of Al(vinyl)₂₋ₙClₙ, in the gas", "The ions of Al(SiH3)₂₋ₙClₙ, in the gas", "The ions of AlF₂₋ₙClₙ, in the gas", "The ions of AlClₙ, in the gas", "The ions of AlCl₂₋ₙBrₙ, in the gas", "The ions of AlCl₂₋ₙIₙ, in the gas", "The ions of AlCl₂₋ₙ(NCO)ₙ, in the gas", "The ions of AlCl₂₋ₙ(NH2)ₙ, in the gas", "The ions of AlCl₂₋ₙ(NMe2)ₙ, in the gas", "The ions of AlCl₂₋ₙ(NEtMe)ₙ, in the gas", "The ions of AlCl₂₋ₙ(NEt2)ₙ, in the gas", "The ions of AlCl₂₋ₙ(OH)ₙ, in the gas", "The ions of AlCl₂₋ₙ(OMe)ₙ, in the gas", "The ions of AlCl₂₋ₙ(OEt)ₙ, in the gas", "The ions of AlCl₂₋ₙ(OiPr)ₙ, in the gas", "The ions of AlCl₂₋ₙ(SH)ₙ, in the gas"], "method": {"structure": "The lowest form found of the neutral, a doublet, from starts that the learned potential OrbMol-v2 proposed. It was relaxed in ωB97X-D3(BJ), in PySCF.", "cross_section": "The binary-encounter-Bethe (BEB) model of Kim and Rudd (Phys. Rev. A 50, 3954), a formula with no fitted constant, on the binding and kinetic energies of Hartree–Fock orbitals from PySCF 2.15.1. Those are in def2-TZVP. The level with the largest share (95%) of the orbital that ωB97X-D3(BJ)'s ion lacks is moved to ωB97M-V's vertical ionisation energy, as is any that lies above that, and the others keep Hartree–Fock's energies, which are often too deep. The rates depend strongly on those levels, so they're rougher than the peak. It's the total over all the ions that a collision gives, but leaves out excitation followed by autoionisation. Orbitals of like energies are listed together. Atoms beyond Ne have that basis uncontracted, and SBKJC core potentials, after Huo and Kim (Chem. Phys. Lett. 319, 576). Ionisation from those cores is left out.", "on_G₀W₀'s_levels": "The same sum, on ωB97X-D3(BJ)'s orbitals in that basis, with their binding energies from PySCF's G₀W₀ (density-fitted, by analytic continuation), and with no level moved. Each estimates a band of the photoelectron spectrum, without spin–orbit coupling, though beyond about 20 eV a real band often breaks up into satellites. Levels that DFT puts deeper than 40 eV only keep DFT's energies, and are marked so. A level's make-up is Löwdin's, in the free atoms' orbitals. Each spin has levels of its own, which only roughly stand for the ion's multiplets.", "dipole_and_polarisability": "ωB97M-V without its VV10 term, in PySCF, with all electrons in x2c-TZVPPall and diffuse functions. The polarisability is the electronic part alone, from the dipole in small static fields."}, "checks_against_measurements": ["On 13 measured peak cross sections of main-group molecules (etchants, CO2 and halides of Si, Ga, Ge and Sn), BEB on Hartree–Fock's levels is off by a mean of 1.54 Å² (20.6%), and it misses the limits that were set beforehand (20% in values, 50% in their differences, and 85% of those with the right sign). Its mean signed error is -9.8%, and its largest is 3.71 Å². Its differences between related molecules are 38% off, and 10 of the 11 that are clearly not zero have the right sign. On those 13, BEB on G₀W₀'s levels is off by 22.7%, and misses the limits too. On 7 more (alcohols, oxides of nitrogen and C2H2), which are too few to judge, the two are off by 12.5% and 20.6%, or 16.1% and 19.5% with a rough value for SiMe4.", "The rates, and the cross sections away from the peak, aren't checked.", "On 240 measured photoelectron bands up to 20 eV, of 50 small closed-shell molecules with no metal (matched in order), G₀W₀ is off by a mean of 0.24 eV (1.6%) and at most 1.0 eV, which passes the limit of 3% that was set beforehand. On 58 measured first bands of closed shells, many with heavy atoms, G₀W₀ is off by a mean of 0.15 eV (1.3%) and at most 0.5 eV, which passes the limit of 3% that was set beforehand. Radicals' aren't checked.", "On 16 measured polarisabilities (of hydrides, halides, three metallocenes and OsO4), ωB97M-V is off by a mean of 0.31 Å³ (3.6%), which passes the limit of 6% that was set beforehand, as do its trends. It had no case like this one, so this counts as unchecked."], "vertical_ionisation_energy_eV": {"ωB97M-V": 8.71, "PBE0-D3(BJ)": 8.9, "r²SCAN-D4": 8.91, "B2GP-PLYP-D3(BJ)": 8.81, "CCSD(T)": 8.79}, "Hartree–Fock_orbitals_[binding_eV,kinetic_eV,electrons]": [[9.4, 13.5, 1, "moved to the ionisation energy"], [12.6, 23.2, 3], [12.8, 22.6, 1], [13.2, 21.0, 3], [13.5, 20.4, 1], [14.0, 22.5, 1], [14.5, 22.7, 1], [15.6, 18.9, 1], [16.3, 17.4, 1], [29.4, 14.4, 3], [29.9, 13.8, 1]], "BEB_cross_section_Å²": {"10 eV": 0.189, "12 eV": 0.471, "15 eV": 1.55, "20 eV": 3.98, "30 eV": 6.89, "50 eV": 8.95, "70 eV": 9.15, "100 eV": 8.62, "200 eV": 6.5, "500 eV": 3.66, "1000 eV": 2.18}, "its_peak": {"eV": 64, "Å²": 9.18}, "BEB_rate_coefficient_for_Maxwellian_electrons_m³_per_s": {"kT = 2 eV": {"value": 3e-16, "with_the_methods'_highest_and_lowest_ionisation_energies": [2.8e-16, 3e-16]}, "kT = 3 eV": {"value": 2.3e-15, "with_the_methods'_highest_and_lowest_ionisation_energies": [2.1e-15, 2.3e-15]}, "kT = 5 eV": {"value": 1.4e-14, "with_the_methods'_highest_and_lowest_ionisation_energies": [1.4e-14, 1.4e-14]}, "kT = 10 eV": {"value": 7e-14, "with_the_methods'_highest_and_lowest_ionisation_energies": [6.9e-14, 7e-14]}}, "on_G₀W₀'s_levels": {"G₀W₀_levels_[binding_eV,kinetic_eV,electrons,make-up]": [[9.1, 14.1, 1, "44% Al 3s, 26% Cl 3p"], [12.0, 23.8, 2, "98% Cl 3p"], [12.2, 22.9, 2, "99% Cl 3p"], [12.7, 20.8, 4, "89% Cl 3p"], [13.4, 22.6, 1, "91% Cl 3p"], [13.8, 22.8, 1, "91% Cl 3p"], [15.0, 18.4, 1, "74% Cl 3p"], [15.4, 17.2, 1, "68% Cl 3p, 24% Al 3s"], [25.2, 14.3, 4, "86% Cl 3s"]], "BEB_cross_section_Å²": {"10 eV": 0.114, "12 eV": 0.369, "15 eV": 1.78, "20 eV": 4.41, "30 eV": 7.57, "50 eV": 9.73, "70 eV": 9.89, "100 eV": 9.26, "200 eV": 6.94, "500 eV": 3.89, "1000 eV": 2.31}, "its_peak": {"eV": 63, "Å²": 9.93}, "BEB_rate_coefficient_for_Maxwellian_electrons_m³_per_s": {"kT = 2 eV": 2.9e-16, "kT = 3 eV": 2.4e-15, "kT = 5 eV": 1.5e-14, "kT = 10 eV": 7.6e-14}, "agreement": "Its first level, at 9.10 eV, is 5% above ωB97M-V's vertical ionisation energy. Its peak is 8% above that on Hartree–Fock's levels, and its rate at kT = 3 eV is 5% above theirs."}, "in_ωB97M-V": {"dipole_moment_D": 1.7, "mean_polarisability_Å³": 8.96}, "atoms_in_ωB97X-D3(BJ)_Å": "Al 0.000 0.000 0.000; Cl 1.012 0.441 -1.784; Cl 0.933 -1.304 1.354", "run_times": ["ωB97X-D3(BJ) relaxations of a neutral species, with its vibrations, and its single points in four functionals and with spin–orbit coupling, and its ions at that structure, its Hartree–Fock orbitals and its dipole in small fields, in PySCF (3 atoms): 106 s on 4 vCPUs (AMD EPYC).", "ωB97X-D3(BJ) single points of a neutral and its cation, with the neutral's Hartree–Fock orbitals and G0W0 levels, in PySCF (3 atoms): 39 s on 4 vCPUs (Intel Xeon)."]}